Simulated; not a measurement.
{"material": "HfGe₂ on AlGaN₂(000-1)", "family": "contacts to nitride semiconductors", "design": {"semiconductor": "AlGaN2", "face": "(000-1)", "contact": "HfGe2"}, "name": "HfGe₂ on AlGaN₂(000-1)", "semiconductor": "AlGaN2", "semiconductor_face": "(000-1)", "contact": "HfGe2", "contact_structure": "C49", "contact_space_group": "Cmcm", "spin": "none, so any magnetic order is left out", "terminating_element": null, "segregated_element": null, "method": "Periodic cells of alternating semiconductor and contact, each with two interfaces and its own orientation of the contact, which takes the strain. The learned potential PET-MAD chose each cell's endings and arrangement. Our DFT code then relaxed all but the semiconductor's middle in r²SCAN (with that build's own PAW datasets, at 510 eV). That build's own runs of the bulk crystals set its energies and levels against tables of the crystals' lattices, energies of formation and HSE06 band edges. Those tables and the comparison with measurements were made beforehand, with older builds of our DFT code. A barrier joins r²SCAN's Fermi level to the bulk's HSE06 band edges through the electrostatic potential in that middle, with spin–orbit coupling in the valence edge. It is the named face's, and the interface energy is the mean of that face's and the opposite one's. The interface energy is against the bulk semiconductor and the strained contact, whose strain energy is the learned potential's, at the chemical potentials given, which are in the middle of any range that is left free, and against the pure element for any added atoms. That with no reservoir has each cell at the potentials that favour it least, of those that the two crystals allow with the difference between the two mixed elements held as given. A relaxation has settled once its forces are under 0.12 eV/Å and the next step promises under 0.03 eV, or once they are under 0.35 eV/Å and two steps have gained under 0.03 eV.", "check_against_measurements": {"summary": "This method failed its comparison with measurements on such contacts. Against published electron barriers of 13 contacts on GaN and AlN, it was 1.16 eV off (root mean square), though studies of n-type and p-type layers differ by more than that among themselves. Within one study, the difference between two contacts was 1.00 eV off, which is worse than the 0.42 eV of predicting none. AlGaN₂, BN, most compounds and interface energies are unchecked. That comparison came before the search was made to favour stoichiometric faces, and a rerun of most of its cases was still worse than predicting none. The calculated gaps of GaN and AlN are 3.15 and 5.61 eV, against a measured 3.43 (Liu et al., MRS Proceedings) and 6.02 (Physical Review B 82, 075208, 2010). So these values are this method's, and aren't known to be a real contact's.", "properties": {}}, "notes": ["with one cell, the barrier is that of the arrangement found, and another search could give a different one", "across this face the ordered alloy is a stack of pure planes, and each face is tried with only three of its four endings, so which parent compound's layer the contact meets, and a surplus of up to a plane, needn't be a preference", "on this polar face the barrier is rough, as the potential's slope in the semiconductor's middle is followed in a straight line to the face", "every interface is clean and at 0 K; the search lets the outer 3 to 4 Å of each crystal mix, which for a reactive metal can take up most or all of the contact, as that may be only 11 Å thick", "the search is short and can miss the lowest arrangement, and the barriers have no image lowering or band bending", "the k-mesh is shifted to leave out the zone's centre, so states at a band's very edge aren't sampled; a negative barrier means that the Fermi level lies in the band, and its size is rough", "VASP supplied the band edges' small steps from the k-mesh to the true extrema, and the spin–orbit shift", "the two mixed elements' chemical potentials differ as the energies of formation of AlN and GaN do, or as nearly as the contact allows", "in choosing the cells, any more or less N than a stoichiometric face has was priced at whichever end of the semiconductor's range of chemical potentials favours it least", "AlGaN₂ is an ordered crystal, which stands for the alloy with equal parts", "the search could add or remove outer atoms, so the element that meets the contact needn't be the one that usually ends this face"], "electron_barrier_eV": 2.13, "hole_barrier_eV": 2.05, "hse06_band_gap_eV": 4.18, "interface_energy_J_per_m2": 0.7, "interface_energy_with_no_reservoir_J_per_m2": 1.28, "values_are": "means over the cells", "cells_without_a_result": 0, "barrier_standard_error_eV": 0.27, "barrier_standard_error_is": "from the 0.27 eV by which such a contact's cells usually scatter", "chemical_potentials_against_the_elements_eV": {"Al": -2.6, "Ga": -0.65, "N": -0.65, "Hf": -0.72, "Ge": -0.36}, "cells": [{"contact_face": "(010)", "contact_strains_percent": [2.3, -1.7], "area_angstrom2": 42.8, "formula": "Al20Ga21Ge25Hf15N43", "electron_barrier_eV": 2.13, "hole_barrier_eV": 2.05, "interface_energy_J_per_m2": 0.7, "rough_electron_barrier_at_the_opposite_face_eV": 1.72, "k_mesh": [6, 4, 1], "largest_force_eV_per_angstrom": 0.11, "relaxation_settled": true, "thickest_mixed_layer_angstrom": 0.0, "contact_atoms": 40, "contact_atoms_over_3.6_angstrom_from_the_semiconductors": 24, "structure_from_the_learned_potential": {"lattice_angstrom": [[4.718, 2.724, 0.0], [-6.291, 5.448, 0.0], [-3.125, 1.339, 38.497]], "species": ["Ge", "Ge", "Ge", "Ge", "Ge", "Ge", "Hf", "Hf", "Hf", "Ga", "Ge", "N", "N", "N", "Ga", "Ga", "Ga", "Ga", "Ga", "N", "N", "N", "N", "N", "Al", "Al", "Al", "Al", "Al", "N", "N", "N", "N", "N", "Ga", "Ga", "Ga", "Ga", "Ga", "N", "N", "N", "N", "N", "Al", "Al", "Al", "Al", "Al", "N", "N", "N", "N", "N", "Ga", "Ga", "Ga", "Ga", "Ga", "N", "N", "N", "N", "N", "Al", "Al", "Al", "Al", "Al", "N", "N", "N", "N", "N", "Ga", "Ga", "Ga", "Ga", "Ga", "N", "N", "N", "N", "N", "Al", "Al", "Al", "Al", "Al", "N", "N", "N", "N", "N", "Ge", "Hf", "Hf", "Hf", "Ge", "Ge", "Ge", "Ge", "Ge", "Hf", "Hf", "Hf", "Ge", "Ge", "Ge", "Ge", "Ge", "Ge", "Hf", "Hf", "Hf", "Ge", "Ge", "Ge", "Ge", "Ge", "Ge", "Hf", "Hf", "Hf"], "cartesian_positions_angstrom": [[-0.264, 5.496, -13.147], [-3.921, 6.368, -13.17], [-2.63, 4.129, -13.152], [4.725, 2.303, -13.169], [-1.173, 1.922, -12.9], [1.168, 3.252, -12.947], [-4.6, 4.566, -10.902], [-1.319, 4.369, -10.763], [3.083, 2.132, -10.829], [-0.165, 1.743, -10.28], [1.361, 4.36, -10.262], [-1.565, 6.353, -10.027], [-3.024, 3.586, -9.854], [1.664, 0.959, -9.88], [-1.57, 6.359, -7.984], [-3.128, 3.635, -7.884], [0.002, 3.624, -7.937], [-4.698, 6.356, -7.906], [3.125, 3.636, -7.962], [-1.574, 8.164, -7.312], [-0.01, 5.46, -7.292], [-3.123, 5.456, -7.288], [-1.569, 2.71, -7.261], [1.564, 2.718, -7.263], [-3.136, 5.451, -5.374], [-1.568, 2.718, -5.36], [-0.005, 5.449, -5.375], [-0.001, -0.004, -5.386], [1.573, 2.723, -5.363], [-4.718, 6.35, -4.823], [-3.147, 3.63, -4.823], [-1.571, 6.358, -4.816], [3.149, 3.626, -4.815], [0.0, 3.635, -4.814], [-4.718, 6.356, -2.846], [-3.145, 3.632, -2.846], [-1.573, 6.356, -2.846], [3.145, 3.632, -2.846], [0.0, 3.632, -2.846], [-3.145, 5.448, -2.178], [-1.573, 2.724, -2.178], [0.0, 5.448, -2.178], [0.0, 0.0, -2.178], [1.573, 2.724, -2.178], [-3.145, 5.448, -0.286], [-1.573, 2.724, -0.286], [0.0, 5.448, -0.286], [0.0, 0.0, -0.286], [1.573, 2.724, -0.286], [-4.718, 6.356, 0.286], [-3.145, 3.632, 0.286], [-1.573, 6.356, 0.286], [3.145, 3.632, 0.286], [0.0, 3.632, 0.286], [-4.718, 6.356, 2.252], [-3.145, 3.632, 2.252], [-1.573, 6.356, 2.252], [3.145, 3.632, 2.252], [0.0, 3.632, 2.252], [-3.145, 5.448, 2.919], [-1.573, 2.724, 2.919], [0.0, 5.448, 2.919], [0.0, 0.0, 2.919], [1.573, 2.724, 2.919], [-3.142, 5.45, 4.811], [-1.569, 2.719, 4.805], [0.004, 5.441, 4.808], [-0.004, 0.007, 4.808], [1.571, 2.73, 4.805], [-4.724, 6.369, 5.376], [-3.136, 3.621, 5.376], [-1.562, 6.362, 5.37], [3.134, 3.635, 5.417], [-0.004, 3.62, 5.417], [1.561, 0.938, 7.319], [-3.126, 3.609, 7.319], [-1.548, 6.373, 7.314], [-0.004, 3.605, 7.385], [3.12, 3.644, 7.385], [-3.146, 5.449, 7.882], [0.019, 5.433, 7.988], [-0.005, 0.028, 7.991], [1.568, 2.718, 8.12], [-1.581, 2.725, 8.124], [-3.137, 5.455, 9.713], [0.028, 5.473, 9.857], [0.034, 0.015, 9.862], [1.577, 2.667, 10.034], [-1.621, 2.758, 10.039], [-1.582, 6.352, 10.245], [-4.654, 6.248, 10.511], [-3.213, 3.745, 10.512], [-0.009, 3.679, 10.637], [3.174, 3.601, 10.642], [-1.658, 6.298, 12.231], [-4.03, 4.931, 12.398], [-0.19, 4.061, 12.726], [3.396, 3.222, 12.73], [1.048, 1.772, 13.353], [-2.579, 2.783, 13.361], [-3.272, 6.777, 14.876], [0.133, 5.92, 14.87], [-0.773, 2.265, 15.14], [1.579, 3.627, 15.784], [-5.693, 5.474, 15.792], [-2.158, 4.497, 15.798], [-1.564, 6.35, 17.91], [-2.622, 2.716, 17.931], [1.07, 1.817, 17.931], [-0.256, 4.089, 17.915], [3.417, 3.167, 17.914], [-3.926, 4.99, 17.928], [0.267, 5.897, 20.079], [-0.783, 2.263, 20.07], [-3.394, 6.807, 20.081], [-2.087, 4.535, 20.787], [1.566, 3.632, 20.782], [-5.748, 5.439, 20.77], [-0.273, 4.089, 22.575], [3.409, 3.158, 22.493], [-3.921, 4.965, 22.558], [-2.627, 2.707, 23.24], [1.045, 1.797, 23.171], [-1.576, 6.342, 23.289]]}, "structure_relaxed_in_r2scan": {"lattice_angstrom": [[4.718, 2.724, 0.0], [-6.291, 5.448, 0.0], [-3.003, 1.402, 38.576]], "species": ["Ge", "Ge", "Ge", "Ge", "Ge", "Ge", "Hf", "Hf", "Hf", "Ga", "Ge", "N", "N", "N", "Ga", "Ga", "Ga", "Ga", "Ga", "N", "N", "N", "N", "N", "Al", "Al", "Al", "Al", "Al", "N", "N", "N", "N", "N", "Ga", "Ga", "Ga", "Ga", "Ga", "N", "N", "N", "N", "N", "Al", "Al", "Al", "Al", "Al", "N", "N", "N", "N", "N", "Ga", "Ga", "Ga", "Ga", "Ga", "N", "N", "N", "N", "N", "Al", "Al", "Al", "Al", "Al", "N", "N", "N", "N", "N", "Ga", "Ga", "Ga", "Ga", "Ga", "N", "N", "N", "N", "N", "Al", "Al", "Al", "Al", "Al", "N", "N", "N", "N", "N", "Ge", "Hf", "Hf", "Hf", "Ge", "Ge", "Ge", "Ge", "Ge", "Hf", "Hf", "Hf", "Ge", "Ge", "Ge", "Ge", "Ge", "Ge", "Hf", "Hf", "Hf", "Ge", "Ge", "Ge", "Ge", "Ge", "Ge", "Hf", "Hf", "Hf"], "cartesian_positions_angstrom": [[-0.37, 5.439, -13.169], [-4.044, 6.292, -13.158], [-2.755, 4.038, -13.149], [4.583, 2.234, -13.152], [-1.516, 1.721, -13.012], [0.857, 3.086, -12.992], [-4.615, 4.561, -10.87], [-1.314, 4.411, -10.779], [2.943, 2.283, -10.875], [-0.115, 1.752, -10.258], [1.321, 4.536, -10.345], [-1.601, 6.381, -10.032], [-3.006, 3.675, -9.782], [1.662, 0.975, -9.854], [-1.567, 6.365, -8.024], [-3.113, 3.64, -7.859], [0.012, 3.62, -7.988], [-4.684, 6.362, -7.903], [3.163, 3.635, -8.01], [-1.552, 8.161, -7.291], [-0.003, 5.452, -7.293], [-3.11, 5.467, -7.265], [-1.543, 2.706, -7.253], [1.591, 2.736, -7.27], [-3.128, 5.457, -5.375], [-1.553, 2.714, -5.37], [0.0, 5.446, -5.39], [0.008, -0.005, -5.392], [1.584, 2.732, -5.379], [-4.711, 6.358, -4.812], [-3.137, 3.63, -4.815], [-1.561, 6.358, -4.801], [3.159, 3.627, -4.801], [0.011, 3.635, -4.803], [-4.718, 6.356, -2.846], [-3.145, 3.632, -2.846], [-1.573, 6.356, -2.846], [3.145, 3.632, -2.846], [0.0, 3.632, -2.846], [-3.145, 5.448, -2.178], [-1.573, 2.724, -2.178], [0.0, 5.448, -2.178], [0.0, 0.0, -2.178], [1.573, 2.724, -2.178], [-3.145, 5.448, -0.286], [-1.573, 2.724, -0.286], [0.0, 5.448, -0.286], [0.0, 0.0, -0.286], [1.573, 2.724, -0.286], [-4.718, 6.356, 0.286], [-3.145, 3.632, 0.286], [-1.573, 6.356, 0.286], [3.145, 3.632, 0.286], [0.0, 3.632, 0.286], [-4.718, 6.356, 2.252], [-3.145, 3.632, 2.252], [-1.573, 6.356, 2.252], [3.145, 3.632, 2.252], [0.0, 3.632, 2.252], [-3.145, 5.448, 2.919], [-1.573, 2.724, 2.919], [0.0, 5.448, 2.919], [0.0, 0.0, 2.919], [1.573, 2.724, 2.919], [-3.141, 5.449, 4.821], [-1.569, 2.717, 4.811], [0.004, 5.44, 4.817], [-0.004, 0.005, 4.817], [1.57, 2.729, 4.811], [-4.722, 6.368, 5.367], [-3.135, 3.62, 5.368], [-1.561, 6.361, 5.368], [3.134, 3.634, 5.405], [-0.003, 3.618, 5.405], [1.564, 0.935, 7.324], [-3.123, 3.607, 7.325], [-1.549, 6.366, 7.333], [-0.0, 3.603, 7.385], [3.122, 3.642, 7.384], [-3.149, 5.443, 7.871], [0.025, 5.427, 7.969], [-0.004, 0.028, 7.969], [1.572, 2.717, 8.1], [-1.575, 2.721, 8.104], [-3.145, 5.446, 9.728], [0.035, 5.477, 9.861], [0.042, 0.008, 9.859], [1.574, 2.652, 10.034], [-1.626, 2.756, 10.041], [-1.58, 6.347, 10.171], [-4.662, 6.247, 10.487], [-3.204, 3.732, 10.487], [-0.004, 3.672, 10.62], [3.174, 3.595, 10.623], [-1.639, 6.302, 12.144], [-3.993, 4.937, 12.462], [-0.204, 4.05, 12.695], [3.387, 3.215, 12.692], [1.045, 1.756, 13.375], [-2.594, 2.77, 13.384], [-3.322, 6.766, 14.916], [0.169, 5.924, 14.917], [-0.78, 2.265, 15.144], [1.577, 3.623, 15.788], [-5.725, 5.47, 15.791], [-2.146, 4.498, 15.795], [-1.578, 6.345, 17.935], [-2.622, 2.722, 17.949], [1.047, 1.799, 17.952], [-0.256, 4.086, 17.924], [3.4, 3.162, 17.932], [-3.938, 4.983, 17.932], [0.262, 5.891, 20.096], [-0.786, 2.259, 20.09], [-3.415, 6.795, 20.106], [-2.098, 4.529, 20.818], [1.559, 3.627, 20.818], [-5.767, 5.429, 20.815], [-0.27, 4.098, 22.629], [3.404, 3.18, 22.564], [-3.936, 4.976, 22.616], [-2.632, 2.728, 23.324], [1.04, 1.81, 23.26], [-1.59, 6.346, 23.31]]}}], "notes_on_the_results": {"notes": ["the search could add or remove atoms at the chemical potentials given, as if from a reservoir, and the interface energy includes what that gained; had the two crystals been their only source, with pure elements left over or the alloy's proportions shifted, the same cells would give 1.28 J/m², or less if those elements reacted in turn"]}, "run_times": ["structure search with the learned potential PET-MAD (124 atoms): 498 s on 16 vCPUs (AMD EPYC).", "r²SCAN relaxation of a contact's cell in our DFT code (124 atoms): 209 s on 16 vCPUs (AMD EPYC).", "r²SCAN single point of a contact's cell in our DFT code (124 atoms): 332 s on 16 vCPUs (Intel Xeon).", "r²SCAN single point of the bulk semiconductor in our DFT code (4 atoms): 4 s on 16 vCPUs (AMD EPYC).", "r²SCAN single points of the bulk references in our DFT code, 3 runs (2 to 6 atoms): 5 to 10 s each on 8 vCPUs (AMD EPYC, Intel Xeon).", "r²SCAN single points of the bulk references in our DFT code, 4 runs (1 to 4 atoms): 4 to 7 s each on 16 vCPUs (AMD EPYC, Intel Xeon)."]}